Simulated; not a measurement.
{"formula": "BiRuTe", "space_group": "P2_1/c", "property": "electric field gradients and quadrupole couplings", "method": {"name": "r²SCAN", "program": "dft", "known_error": "In our tests on 74 crystals, 83 quadrupole couplings of various elements lay typically 10% from the measured ones, and within 25% four times in five, though small ones can be far off."}, "notes": ["The gradients are for atoms at rest. Vzz is the tensor's principal value of largest size. A coupling is the size of eQVzz/h, for the isotope's tabulated quadrupole moment Q (Stone, IAEA, INDC(NDS)-0833, 2021, and for Bi arXiv:2503.19488). The gradients are calculated with harder PAW data than usual, which can change the gradients at elements other than Bi by about a tenth.", "Spin–orbit coupling is left out, which can move the gradients at and beside Bi and Te. In our tests it moved some heavy elements' by next to nothing, and Bi's in Bi₂Se₃ by over half.", "The remaining notes are on the crystal's structure and ground state.", "Without spin–orbit coupling, the gap in r²SCAN of a compound of Pb, Bi or Po can be far wider than the real one, as it is in PbTe and Bi₂Te₃."], "caution": "Some of these results are doubtful; see the notes after them.", "values": {"sites": {"Bi": {"Vzz_1e21_V_per_m2": 71.4, "asymmetry": 0.33, "Vzz_axis": "towards a neighbouring Te", "isotope": "209Bi", "quadrupole_coupling_size_MHz": 729, "highest_NQR_line_MHz": 120}, "Ru": {"Vzz_1e21_V_per_m2": -5.23, "asymmetry": 0.29, "isotope": "101Ru", "quadrupole_coupling_size_MHz": 58.2, "highest_NQR_line_MHz": 17.2}, "Te": {"Vzz_1e21_V_per_m2": -11.5, "asymmetry": 0.98}}}, "structure": {"cell": {"a": 6.806, "b": 6.679, "c": 6.845, "beta": 114.38}, "sites": [["Bi", "4e", 0.1407, 0.143, 0.3797], ["Ru", "4e", 0.286, 0.5067, 0.2963], ["Te", "4e", 0.349, 0.6363, 0.6758]], "relaxed_in": "r²SCAN", "starting_structure": "a calculated one, made by putting other elements into a structure from the Materials Project or the Crystallography Open Database and relaxing it with the learned potential PET-OMat"}, "ground_state": {"method": "r²SCAN", "program": "dft", "energy_above_hull_meV_per_atom": 0, "magnetic_order": "none"}, "notes_on_the_results": {"notes": ["By Löwdin's projections, Bi's p orbital along the axis of Vzz holds 0.87 electrons, and the two across it 1.13 each on average. These counts move charge from anions to cations, so they compare only between sites with like neighbours, and to about 0.03 electron. In our tests such counts followed large changes of a gradient, but not always those of about 10%.", "Where the asymmetry is near 1, Vzz's sign and axis say little."]}, "run_times": {"this_property": ["r²SCAN single point with electric field gradients (12 atoms, 150 k-points, 800 eV cutoff): 66 s on 4 vCPUs (AMD EPYC).", "r²SCAN single point (12 atoms, 150 k-points): 34 s on 4 vCPUs (AMD EPYC).", "Together these used 6.7 vCPU-minutes."]}}